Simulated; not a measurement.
{"formula": "CoB4O7", "space_group": "Cmcm", "property": "electronic permittivity and Born charges", "method": {"name": "HSE06 perturbation theory, with the ions held, on the structure from r²SCAN+U (U = 2.3 eV on Co), in its magnetic order and averaged over that order's domains", "program": "dft", "known_error": "In our tests of HSE06 on 15 magnetic insulators, beside four in which it gave no value or didn't finish, the electronic permittivity was typically 6% from the measured one, and no crystal's mean error was much over 10%, except in two compounds of Eu, whose values were 20 and 51% too high."}, "notes": ["The indices and the reflectance, at normal incidence, hold well below the gap and above the vibrations, and the polarisability is by Clausius and Mossotti's relation. A single permittivity is a mean over directions, and the single index and the reflectance follow from the mean electronic permittivity. The principal indices are listed lowest first, and the birefringence is their spread.", "Tensors have x along a and y in the plane of a and b, and a Born tensor is that of the atom at its site's listed position, with a row for each direction of the field. An element's sites are numbered in the structure's order.", "The structure's stability wasn't tested in HSE06.", "The remaining notes are on the crystal's structure and ground state.", "A real form can lie above another if it is made at high pressure or temperature. DFT can also misrank two forms, as r²SCAN puts rutile above anatase, and hcp Co above bcc.", "In our tests on oxides, the gap in r²SCAN with a U missed measured ones by 0.5 eV on average, and was about as often too wide as too narrow.", "r²SCAN+U can choose the wrong magnetic order, or give one to a crystal that really has none."], "structure": {"cell": {"a": 10.859, "b": 6.474, "c": 5.174}, "sites": [["Co", "4c", 0, 0.2421, 0.25], ["B", "8e", 0.2966, 0, 0], ["B", "8g", 0.1172, 0.808, 0.25], ["O", "4c", 0, 0.9208, 0.25], ["O", "8g", 0.22, 0.9756, 0.25], ["O", "16h", 0.1287, 0.3172, 0.5225]], "relaxed_in": "r²SCAN+U (U = 2.3 eV on Co)", "starting_structure": "a calculated one from the Materials Project"}, "values": {"electronic_permittivity": 3.17, "refractive_index": 1.78, "principal_refractive_indices": [1.761, 1.772, 1.804], "birefringence": 0.044, "reflectance_below_the_gap": 0.079, "electronic_polarisability_Å3_per_formula_unit": 9.1, "electronic_permittivity_tensor": [[3.14, 0, 0], [0, 3.1, 0], [0, 0, 3.26]], "born_charges_e": [{"site": "Co", "mean": 2.41, "tensor": [[2.44, 0, 0], [0, 2.0, 0], [0, 0, 2.8]]}, {"site": "B1", "mean": 2.57, "tensor": [[2.29, 0, 0], [0, 2.76, -0.14], [0, 0.06, 2.65]]}, {"site": "B2", "mean": 2.54, "tensor": [[2.62, 0.1, 0], [-0.06, 2.53, 0], [0, 0, 2.46]]}, {"site": "O1", "mean": -1.86, "tensor": [[-2.36, 0, 0], [0, -1.83, 0], [0, 0, -1.37]]}, {"site": "O2", "mean": -1.81, "tensor": [[-1.88, -0.56, 0], [-0.49, -1.46, 0], [0, 0, -2.1]]}, {"site": "O3", "mean": -1.78, "tensor": [[-1.53, -0.42, -0.11], [-0.51, -1.95, 0.34], [0, 0.47, -1.87]]}]}, "ground_state": {"method": "r²SCAN+U", "program": "dft", "energy_above_hull_meV_per_atom": 24, "magnetic_order": "antiferromagnetic"}, "notes_on_the_results": {"notes": ["The remaining notes are on the crystal's structure and ground state.", "The crystal lies 24 meV per atom above another structure of this formula, one from the Materials Project in space group Pbca."]}, "run_times": {"this_property": ["HSE06 single point (48 atoms, 8 k-points, spin-polarised): 4.5 min on 16 vCPUs (AMD EPYC).", "HSE06 DFPT permittivity and Born charges with their ground state (48 atoms, 8 k-points, spin-polarised): 14 min on 32 vCPUs (AMD EPYC).", "Together these used 8.7 vCPU-hours."]}}